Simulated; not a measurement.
{"material": "amorphous Co₇₁P₁₈Y₁₁", "nominal_atomic_percent": {"Co": 71.0, "P": 18.0, "Y": 11.0}, "how_its_cells_were_made": "The learned potential PET-OMat-S 1.0 cooled 4 melts of about 100 atoms (starting temperature 1900 to 2000 K) at 21 to 22 K/ps, with its pressure corrected to DFT's, to 45% of their starting temperature, and then to 300 K in a few ps. VASP, in r²SCAN at one k-point, with collinear spin from a ferromagnetic start, then relaxed each glass's atoms and volume at 0 K. So fast a quench leaves more disorder than a real glass has, and the composition may really crystallise or unmix.", "cell": "Number 1 of 4. One cell's values scatter about the glass's.", "atoms_in_the_cell": {"Co": 71, "P": 18, "Y": 11}, "structure": {"method": "A learned potential's quench, relaxed in r²SCAN by VASP.", "cubic_cell_side_angstrom": 10.915, "positions_angstrom": {"Co": [[1.22, 0.31, 8.53], [7.98, 7.45, 5.55], [5.76, 9.98, 3.18], [1.23, 5.47, 10.56], [10.09, 10.68, 3.53], [10.53, 6.08, 1.31], [7.5, 5.32, 4.34], [2.18, 9.33, 0.91], [0.14, 7.83, 10.82], [9.35, 8.51, 9.29], [0.15, 6.6, 8.79], [10.28, 7.85, 6.9], [0.7, 5.86, 6.37], [8.19, 1.31, 0.84], [3.53, 5.88, 9.68], [6.13, 10.79, 5.55], [4.33, 5.74, 7.34], [3.32, 1.28, 7.82], [1.56, 2.77, 8.28], [0.75, 8.99, 8.65], [8.25, 0.67, 9.02], [4.08, 5.38, 1.57], [9.29, 5.7, 7.25], [8.27, 9.75, 2.05], [6.05, 8.33, 7.15], [1.99, 6.91, 1.43], [7.42, 0.83, 3.33], [8.19, 3.36, 8.06], [9.03, 7.34, 3.01], [1.45, 8.21, 5.56], [4.29, 7.79, 0.09], [9.72, 5.97, 4.95], [4.24, 3.26, 3.34], [10.63, 4.33, 8.48], [2.74, 3.52, 10.36], [1.76, 8.72, 3.28], [10.27, 8.51, 4.6], [1.16, 0.07, 2.41], [5.51, 6.6, 5.36], [3.81, 8.26, 2.31], [10.31, 1.88, 8.38], [4.51, 10.05, 0.84], [3.6, 0.57, 5.61], [10.91, 10.09, 6.34], [1.63, 10.51, 4.72], [0.46, 6.72, 3.45], [4.63, 10.31, 7.57], [2.64, 1.6, 3.58], [9.45, 3.59, 3.93], [1.18, 1.26, 6.38], [5.12, 4.27, 10.45], [2.0, 5.0, 8.24], [8.28, 9.54, 7.11], [2.82, 0.96, 0.91], [4.0, 9.09, 4.79], [10.76, 8.72, 2.06], [0.11, 3.32, 10.44], [3.44, 10.48, 2.99], [5.87, 6.46, 9.03], [2.2, 7.78, 9.99], [2.43, 9.77, 7.02], [3.12, 10.12, 9.67], [2.08, 7.29, 7.62], [4.11, 8.2, 8.65], [0.42, 1.86, 4.22], [9.45, 3.45, 1.21], [10.64, 3.49, 6.32], [4.98, 1.24, 1.99], [3.97, 3.57, 8.33], [6.93, 5.56, 7.05], [8.16, 9.59, 4.39]], "P": [[6.56, 10.89, 1.23], [7.92, 7.41, 8.0], [3.88, 7.77, 6.48], [8.88, 5.17, 2.51], [0.53, 4.53, 4.48], [9.37, 1.77, 2.73], [6.69, 0.09, 7.66], [4.12, 3.04, 1.11], [8.97, 8.21, 0.66], [5.36, 5.03, 3.81], [8.44, 4.04, 5.9], [6.17, 4.11, 8.58], [6.21, 8.67, 4.94], [5.14, 1.25, 4.09], [8.84, 2.58, 10.07], [1.56, 1.65, 10.22], [9.93, 10.45, 8.27], [5.8, 6.17, 0.27]], "Y": [[8.87, 1.19, 5.92], [10.39, 10.89, 0.16], [5.9, 3.01, 6.04], [8.44, 5.58, 10.19], [6.44, 7.36, 2.53], [5.48, 1.51, 9.88], [2.98, 6.23, 4.21], [6.7, 9.08, 9.98], [6.75, 3.51, 1.96], [2.66, 3.43, 5.81], [1.38, 3.66, 2.03]]}}, "density": {"method": "The volume that VASP's r²SCAN gave after the learned potential's quench.", "known_error": "Against 31 measured amorphous metals it was 3% high on average, and its root-mean-square error in a change was 9%.", "g_per_cm3": 7.3}}